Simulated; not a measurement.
{"subject": "Segregation of F to the coincidence interface of Rh(111) with Ta-terminated WC-type TaN(0001)", "series": ["Guests at the coincidence interface of Rh(111) with Ta-terminated WC-type TaN(0001), in which the guest changes", "F at the interfaces of Rh (fcc), in which the other material or the faces that meet changes"], "method": "Plane-wave PAW r²SCAN, at a cutoff of 570 eV, with no spin–orbit coupling, zero-point energy or entropy. The periodic cell has 187 sites and one guest for every 1.00 nm² of the interface, 10.7 Å from its images. Its size is fixed, and its second interface, whose atoms are held, is 13.3 Å away across the Rh. The learned potential PET-MAD proposed forms at the interface from 72 starts. r²SCAN relaxed 6 of those forms, mostly the likeliest to be lowest. The perfect crystal, in a cell of 108 sites, was searched likewise. The starts had the guest both on sites and in holes, and an atom that it replaces goes to the perfect crystal. A guest beside a vacancy wasn't tried, and a large one may lie lower there. Nor was it tried on the sites of the TaN or inside that, where it may lie lower. Relaxations ran to 0.015 eV/Å, looser than the program's default, on 4 k-points with a Gaussian smearing of 0.25 eV. Each energy is a single point on 25 k-points, at a smearing of 0.15 eV, with a search for lower electronic states, extrapolated to no smearing. In those the program solves a few k-points and interpolates to the rest, which isn't its default, and the search's trials take a coarser mesh. The other cells' meshes are about as dense. The other methods are such single points on r²SCAN's lowest structures, scaled to their own volume of Rh: PBEsol (510 eV, lengths × 0.9943) and RPBE (510 eV, lengths × 1.0142). Neighbours are an element's atoms up to 1.25 times as far as its nearest. A segregation energy is a form's energy less that of the guest's lowest form in the perfect crystal, so a negative one means that the interface binds it. Whether the guest would dissolve or precipitate isn't tested.", "known_errors": "In our tests on 6 cases at interfaces, twice the area moved the lowest segregation energy by 0.04 eV on average (8% of the mean size, and at most 0.11 eV), and the change in the work of separation by 0.07 eV on average (8% of the mean size, and at most 0.18 eV). Harder searches on other potentials found a form over 0.05 eV lower, in the bulk or at the interface, in none of 20 random cases, and on the faces in 4 of 20. None of those tests had a compound wire or SiO2. ", "lab_check": "Too few measurements could be compared to pass or fail our segregation energies at interfaces. Against the only one, a loosely measured enthalpy at Al's interface with Al₂O₃, r²SCAN bound the guest too weakly, by 57% of the measured size.", "clean_interface": {"method": "r²SCAN", "surface_cells_of_wire_and_partner": [16, 13], "angle_between_their_shortest_lattice_vectors_deg": 13.9, "wire_strain_percent": 0, "partner_principal_strains_percent": [1.5, 1.5], "wire_thickness_A": 13.3, "partner_thickness_A": 10.9, "wire_atoms_in_a_full_layer": 16, "wire_atoms_added_at_the_interface": 0, "wires_outer_layers": [{"atoms": 16, "spacing_from_the_partners_first_layer_A": 2.23}], "pairs_across_the_interface": {"Rh-N": {"shortest_A": 3.6}, "Rh-Ta": {"shortest_A": 2.46, "within_3.74_A": {"pairs_per_nm2": 54.0, "mean_A": 2.97}}}, "work_of_separation_J_m2": 5.8, "work_of_parting_one_layer_within_the_wire_J_m2": 3.48, "found_by": "learned potentials' searches over translations and the number of the wire's atoms, with the lowest forms relaxed in r²SCAN. The orientation and termination were chosen, and the interface was kept sharp."}, "in_the_perfect_crystal": [{"form": "in place of Rh", "r²SCAN": {"site_without_the_guest": {"neighbours": "12 Rh at a mean 2.69 Å", "Voronoi_volume_A3": 13.7}, "guest_off_that_site_A": 0.56, "guest_to_neighbours_A": {"Rh": [2.29, 2.31, 2.31, 2.75, 2.75, 2.76, 2.76, 2.77, 2.77]}, "guest_Voronoi_volume_A3": 13.7, "largest_move_of_the_host_A": 0.06, "guest_Bader_charge_e": -0.68}}, {"form": "interstitial", "r²SCAN": {"nearest_site_of_the_clean_cell_A": 1.64, "guest_to_neighbours_A": {"Rh": [1.99, 1.99, 1.99, 1.99]}, "guest_Voronoi_volume_A3": 11.0, "largest_move_of_the_host_A": 0.34, "guest_Bader_charge_e": -0.65, "above_the_lowest_eV": 1.42}}], "at_the_interface": [{"form": "interstitial, 0.9 Å from the plane, towards the TaN", "such_places_per_nm2": 1.0, "r²SCAN": {"nearest_site_of_the_clean_cell_A": 1.78, "guest_to_neighbours_A": {"Ta": [2.03, 2.03, 2.03], "N": [2.47, 2.47, 2.47], "Rh": [2.75, 2.75, 2.75]}, "guest_Voronoi_volume_A3": 11.2, "largest_move_of_the_host_A": 0.26, "guest_Bader_charge_e": -0.8, "segregation_energy_eV": -2.96}}, {"form": "interstitial, 0.9 Å from the plane, towards the TaN", "such_places_per_nm2": 3.0, "r²SCAN": {"nearest_site_of_the_clean_cell_A": 1.62, "guest_to_neighbours_A": {"Ta": [2.01, 2.01, 2.02], "N": [2.42, 2.46, 2.48], "Rh": [2.61, 2.75, 3.0, 3.25]}, "guest_Voronoi_volume_A3": 10.9, "largest_move_of_the_host_A": 0.4, "guest_Bader_charge_e": -0.8, "segregation_energy_eV": -2.27}}, {"form": "interstitial, 0.9 Å from the plane, towards the TaN", "such_places_per_nm2": 3.0, "r²SCAN": {"nearest_site_of_the_clean_cell_A": 1.59, "guest_to_neighbours_A": {"Ta": [2.01, 2.02, 2.03], "N": [2.46, 2.47, 2.48], "Rh": [2.55, 2.79, 2.96]}, "guest_Voronoi_volume_A3": 11.0, "largest_move_of_the_host_A": 0.45, "guest_Bader_charge_e": -0.8, "segregation_energy_eV": -2.24}}, {"form": "interstitial, 0.9 Å from the plane, towards the TaN", "such_places_per_nm2": 3.0, "r²SCAN": {"nearest_site_of_the_clean_cell_A": 1.7, "guest_to_neighbours_A": {"Ta": [2.0, 2.01, 2.02], "Rh": [2.34], "N": [2.44, 2.51, 2.51]}, "guest_Voronoi_volume_A3": 10.7, "largest_move_of_the_host_A": 0.33, "guest_Bader_charge_e": -0.8, "segregation_energy_eV": -1.7}}, {"form": "in place of Rh, 1.3 Å from the plane", "such_places_per_nm2": 3.0, "r²SCAN": {"site_without_the_guest": {"neighbours": "1 Ta at a mean 2.46 Å and 9 Rh at a mean 2.67 Å", "Voronoi_volume_A3": 14.2}, "guest_off_that_site_A": 0.4, "guest_to_neighbours_A": {"Ta": [1.96], "Rh": [2.61, 2.68, 2.69, 2.76, 2.8, 2.81, 2.88, 2.96, 3.01]}, "guest_Voronoi_volume_A3": 14.3, "largest_move_of_the_host_A": 0.16, "guest_Bader_charge_e": -0.75, "segregation_energy_eV": -1.57}}, {"form": "off its site, 0.4 Å from the plane, towards the TaN, with one Rh site left empty 1.5 Å away", "such_places_per_nm2": 3.0, "r²SCAN": {"site_without_the_guest": {"neighbours": "9 Rh at a mean 2.72 Å and 3 Ta at a mean 2.81 Å", "Voronoi_volume_A3": 14.4}, "guest_off_that_site_A": 1.5, "guest_to_neighbours_A": {"Ta": [2.04, 2.05, 2.11], "N": [2.77, 2.77, 2.84]}, "guest_Voronoi_volume_A3": 14.3, "largest_move_of_the_host_A": 0.26, "guest_Bader_charge_e": -0.81, "segregation_energy_eV": -1.53}}], "lowest_form": {"segregation_energy_eV": {"r²SCAN": -2.96, "PBEsol": -2.9, "RPBE": -2.72}, "agreement": "The methods agree on the sign. In r²SCAN, PBEsol and RPBE the interface binds the guest. They span 0.24 eV, or 8% of the largest."}, "cohesion": {"method": "The cell is parted between its two materials by 13 Å of vacuum, with a dipole correction, and relaxed. The change in the work of separation is the guest's energy on the faces less that in its lowest form at the interface (Rice and Wang's measure), so a positive one strengthens it and a negative one embrittles it. This is ideal brittle parting, with no plasticity, and it matters only as far as the guest gathers there. r²SCAN relaxed 4 of the potential's forms on the faces. The two materials stay joined at the cell's second interface.", "lab_check": "This sort missed its lab check, of the sign of a guest's effect on adhesion. With the guest in the lowest form that counted on either face, r²SCAN (in some cases r²SCAN+rVV10) had the right sign in 12 of 13 cases where it lowers a measured adhesion, and in 6 of 11 where it raises one (3 of 11 before we found values on oxides' faces unsound, and stopped counting them). With the guest kept on the wire's face those were 9 of 13 and 9 of 11. Most of the measurements are loose, and a bare face can be far more reactive than a real one.", "doubts": ["Some of these results are doubtful; see the notes after them."], "with_the_guest_on_the_face_of_the_wire": {"form": "added, 1.6 Å beyond the outermost plane of the face of Rh", "r²SCAN": {"guest_to_neighbours_A": {"Rh": [2.22, 2.23, 2.23]}, "largest_move_of_the_host_A": 0.05, "guest_Bader_charge_e": -0.65, "change_in_work_function_eV": 0.18, "segregation_energy_eV": -3.73}, "change_in_work_of_separation_eV_per_guest": {"r²SCAN": -0.78, "PBEsol": -1.06, "RPBE": -0.9}, "at_this_coverage": {"r²SCAN": {"J_m2": -0.12, "percent_of_the_clean_work": -2.2}}, "agreement": "The methods agree on the sign. In r²SCAN, PBEsol and RPBE it lowers the work of this parting, which isn't the easiest. They span 0.28 eV, or 26% of the largest."}, "with_the_guest_on_the_face_of_the_other_material": {"form": "added, 1.3 Å beyond the outermost plane of the face of TaN", "r²SCAN": {"guest_to_neighbours_A": {"Ta": [2.21, 2.21, 2.21], "N": [2.75]}, "largest_move_of_the_host_A": 0.05, "guest_Bader_charge_e": -0.78, "change_in_work_function_eV": -0.07, "segregation_energy_eV": -6.16}, "change_in_work_of_separation_eV_per_guest": {"r²SCAN": -3.2, "PBEsol": -3.42, "RPBE": -3.19}, "at_this_coverage": {"r²SCAN": {"J_m2": -0.51, "percent_of_the_clean_work": -8.8}}, "agreement": "The methods agree on the sign. In r²SCAN, PBEsol and RPBE it lowers the work of separation of the interface. They span 0.23 eV, or 7% of the largest."}, "notes_on_the_results": {"doubts": ["In r²SCAN, on the faces, the cell without the guest is magnetic, which may be an artefact.", "The clean Rh parts more easily within itself, so this isn't where the joint would break, and its own atoms may also gain by staying on the other face."]}}, "structure": {"about": "The lowest form at the interface, relaxed in r²SCAN, in Å, from the guest outwards. The interface is normal to z.", "cell": [[10.749, 0.0, 0.0], [-5.375, 9.309, 0.0], [-5.375, 3.103, 24.189]], "atoms": "F 0.00 0.00 0.00; Ta -1.96 0.48 0.18; Ta 0.57 -1.94 0.18; Ta 1.39 1.46 0.18; N 1.72 -0.50 1.70; N -0.43 1.74 1.70; N -1.29 -1.24 1.70; Rh -0.08 -1.57 -2.26; Rh 1.40 0.72 -2.26; Rh -1.32 0.85 -2.26; Ta 3.31 -0.91 0.24; Ta -0.87 3.32 0.24; Ta -2.44 -2.41 0.24; Ta 1.23 1.19 3.09; Ta 0.42 -1.67 3.09; Ta -1.65 0.47 3.09; Rh 2.57 -1.63 -2.01; Rh -2.70 -1.41 -2.00; Rh 0.12 3.05 -2.01; N 2.50 2.42 1.72; N 0.85 -3.38 1.72; N -3.35 0.95 1.72; Rh 1.18 -3.85 -1.92; Rh 2.75 2.95 -1.92; Rh -3.93 0.90 -1.92; Rh 4.10 0.69 -1.95; Rh -1.45 -3.89 -1.95; Rh -2.65 3.21 -1.95; Ta 4.15 1.97 0.27; Ta -3.78 2.61 0.27; Ta -0.37 -4.58 0.27; Rh 1.33 -0.83 -4.36; Rh 0.05 1.57 -4.36; Rh -1.39 -0.74 -4.36; Ta 3.31 -0.95 3.12; Ta -0.83 3.34 3.12; Ta -2.48 -2.39 3.12; Ta 2.08 4.17 0.23; Ta 2.57 -3.89 0.23; Ta -4.66 -0.28 0.23; N 1.65 -0.47 4.54; N -0.42 1.66 4.54; N -1.23 -1.19 4.54; N 3.73 -2.63 1.69; N 0.41 4.55 1.69; N -4.14 -1.92 1.69; N 4.55 0.26 1.73; N -2.50 3.81 1.73; N -2.05 -4.06 1.73; Rh -0.04 -3.13 -4.31; Rh 2.73 1.54 -4.31; Rh -2.70 1.60 -4.31; Ta 2.07 4.07 3.12; Ta 2.49 -3.82 3.12; Ta -4.56 -0.24 3.12; Ta -3.73 2.62 3.13; N 2.47 2.39 4.55; N 0.83 -3.33 4.55; N -3.30 0.94 4.55; Rh 4.01 -0.81 -4.26; Rh -2.71 -3.07 -4.26; Rh -1.30 3.88 -4.26; Rh 5.34 -1.57 -2.00; Rh 2.69 -3.14 -4.27; Rh 1.37 3.90 -4.27; Rh -4.07 -0.76 -4.27; Rh 4.06 -3.90 -2.00; Ta 5.37 -3.10 0.22; Ta 1.23 1.20 5.99; Ta 0.42 -1.67 5.99; Ta -1.65 0.47 5.99; N 3.72 -2.62 4.55; N 0.41 4.54 4.55; N 4.55 0.24 4.56; N -4.13 -1.91 4.55; N -2.48 3.82 4.56; N -2.07 -4.06 4.56; N -5.38 3.10 1.77; Rh -5.38 3.10 -1.88; Rh 0.00 0.00 -6.52; Ta 3.31 -0.95 5.99; Ta -0.84 3.34 5.99; Ta -2.47 -2.39 5.99; Ta 5.37 -3.10 3.11; Rh -5.38 1.55 -4.22; Rh -4.03 3.88 -4.22; Rh 2.69 0.00 -6.49; Rh -1.34 -2.33 -6.49; Rh -1.35 2.33 -6.49; Rh 1.34 -2.35 -6.49; Rh -2.71 0.01 -6.49; Rh 1.36 2.34 -6.49; Ta -3.72 2.62 5.98; Ta 2.06 4.06 5.99; Ta 2.48 -3.81 5.99; Ta -4.55 -0.24 5.99; Rh 5.37 -3.10 -4.28; Ta -6.62 1.91 3.13; N 1.66 -0.45 7.42; N -0.44 1.66 7.42; N -1.22 -1.21 7.42; N -5.38 3.10 4.56; Rh 4.02 -2.33 -6.45; Rh 4.04 2.34 -6.45; Rh 0.00 -4.67 -6.45; Rh -4.04 2.33 -6.45; Rh 6.72 -3.84 -2.00; Ta -5.79 4.77 3.13; N 2.47 2.41 7.39; N 0.85 -3.35 7.39; N -3.33 0.94 7.39; Rh 5.36 0.01 -6.45; Rh 2.68 -4.68 -6.45; Ta 5.37 -3.10 5.99; N -2.50 3.81 7.38; N 3.72 -2.61 7.41; N 0.40 4.53 7.41; N -4.13 -1.92 7.41; Rh -1.36 0.77 -8.67; Rh 1.34 0.79 -8.67; Rh 0.01 -1.56 -8.67; Rh -6.72 3.88 -4.22; Ta 1.22 1.28 8.88; Ta 0.50 -1.70 8.88; Ta -1.72 0.42 8.88; Ta -6.62 1.91 5.98; Rh 2.70 -1.53 -8.65; Rh -0.02 3.10 -8.65; Rh -2.68 -1.57 -8.65; Ta 3.32 -0.88 8.87; Ta -0.90 3.31 8.87; Ta -2.42 -2.44 8.87; Rh 2.70 3.11 -8.65; Rh 1.35 -3.89 -8.66; Rh -4.04 0.78 -8.66; Rh 4.04 0.80 -8.66; Rh -2.71 3.10 -8.66; Rh -1.32 -3.90 -8.66; Ta -5.78 4.78 5.98; Rh 6.72 -2.32 -6.45; Rh 5.38 -4.66 -6.45; N -5.38 3.10 7.36; N -6.20 0.26 7.38; Ta -3.77 2.59 8.85; Ta -4.59 -0.24 8.87; Rh 4.02 -3.88 -8.61; Rh 5.38 -1.54 -8.61; Rh -5.38 3.10 -8.68; Ta -2.87 5.45 8.87; Ta 5.37 -3.10 8.85; Rh -0.03 1.54 -10.86; Rh 1.35 -0.74 -10.86; Rh -1.31 -0.80 -10.86; Ta -6.63 1.97 8.85; Rh 2.65 1.58 -10.86; Rh -2.69 1.51 -10.86; Rh 0.04 -3.09 -10.86; Rh 8.08 -4.65 -6.45; Rh 1.37 0.64 11.25; Rh -0.13 -1.51 11.25; Rh -1.25 0.86 11.25; Rh 2.62 -1.67 11.11; Rh 0.14 3.11 11.11; Rh -2.76 -1.44 11.11; Rh 2.71 -3.05 -10.82; Ta -5.73 4.75 8.85; Rh 4.04 -0.72 -10.81; Rh 6.73 -3.89 -8.61; N -7.43 5.24 7.38; Rh -3.90 0.90 11.04; Rh -2.63 3.23 11.06; Rh 1.34 -5.42 -10.87; Rh 5.39 1.55 -10.87; Rh -1.30 5.44 11.05; Rh -5.39 -1.60 11.05; Rh 5.37 -3.10 -10.74; Rh -5.38 3.10 10.99; Rh 3.98 -5.45 -10.81; Rh 6.75 -0.82 -10.82; Rh -6.64 0.66 11.06; Rh -4.20 5.49 11.04; Ta -8.66 4.10 8.87; Rh 6.66 -5.44 -10.82; Rh 8.11 -3.14 -10.81; Rh -8.03 2.92 11.04; Rh -6.86 5.42 11.06; Rh 9.40 -5.44 -10.87; Rh -9.44 5.47 11.05"}, "run_times": ["relaxations with the learned potential PET-MAD, which propose the guest's sites, 3 runs (108 to 187 atoms): 100 to 766 s each on 16 vCPUs (AMD EPYC).", "r²SCAN relaxation, 3 runs (108 to 109 atoms): 225 to 236 s each on 8 vCPUs (AMD EPYC, Intel Xeon).", "r²SCAN single point, with a search for lower electronic states, in the DFT code, 2 runs (108 to 109 atoms): 41 to 44 s each on one H100.", "r²SCAN single point, with a search for lower electronic states, in the DFT code, 12 runs (108 to 188 atoms): 43 to 166 s each on one H200.", "PBEsol stresses of the perfect crystal, for its lattice, in the DFT code (1 atoms): 6 s on 16 vCPUs (AMD EPYC).", "PBEsol single point, with a search for lower electronic states, in the DFT code, 8 runs (108 to 188 atoms): 21 to 67 s each on one H200.", "RPBE stresses of the perfect crystal, for its lattice, in the DFT code (1 atoms): 5 s on 16 vCPUs (AMD EPYC).", "RPBE single point, with a search for lower electronic states, in the DFT code (108 atoms): 32 s on one H100.", "RPBE single point, with a search for lower electronic states, in the DFT code, 7 runs (108 to 188 atoms): 23 to 113 s each on one H200.", "r²SCAN relaxation, 8 runs (187 to 188 atoms): 615 to 1,013 s each on 16 vCPUs (AMD EPYC).", "r²SCAN relaxation, 6 runs (187 to 188 atoms): 79 to 106 s each on one H200."]}